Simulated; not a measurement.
{"formula": "Y2IrAs", "space_group": "Amm2", "property": "Bader charges", "method": {"name": "r²SCAN, with Bader's analysis of the density", "program": "our DFT code", "known_error": "In our tests on over 100 crystals, our DFT code's and VASP's mean charges of an element differed by 0.01 e in the median, and by about 0.3 e at most, in perchlorates, where our DFT code's match a calculation with all the electrons."}, "notes": ["A Bader charge is not an oxidation state: in a salt it's usually smaller, and in an alloy it also counts how the atoms share the space.", "Our own script averages the atoms' charges, and gives any maximum of the density on a bond between two like atoms of a non-metal or metalloid to those atoms.", "Electrons between the atoms, as in an electride, count as an atom's unless the density has a maximum there.", "The values leave out spin–orbit coupling."], "values": {"mean_charges_e": {"Y": 1.71, "Ir": -1.89, "As": -1.54}, "mean_basin_volumes_Å3": {"Y": 15.2, "Ir": 30.1, "As": 27.2}}, "structure": {"cell": {"a": 4.247, "b": 3.869, "c": 10.686}, "sites": [["Y", "2a", 0, 0, 0], ["Y", "2b", 0.5, 0, 0.2789], ["Ir", "2a", 0, 0, 0.7316], ["As", "2b", 0.5, 0, 0.5598]], "relaxed_in": "r²SCAN", "starting_structure": "a calculated one from the Alexandria database"}, "ground_state": {"method": "r²SCAN", "program": "our DFT code", "energy_above_hull_meV_per_atom": 115, "magnetic_order": "none"}, "notes_on_the_results": {"notes": ["The remaining notes are on the crystal's structure and ground state.", "Spin–orbit coupling takes the ground state's density of states at the Fermi level from 0.26 to 0.32 per eV per atom."]}, "run_times": {"this_property": ["Our DFT code, r²SCAN single point with Bader charges (4 atoms, 2,352 k-points): 75 s on 4 vCPUs (Intel Xeon)."]}}